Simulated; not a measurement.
{"formula": "MnSO3·3H2O", "space_group": "P2_1/c", "property": "band gap", "method": {"name": "HSE06, without phonons or spin–orbit coupling", "program": "dft", "known_error": "We have no test on such salts of divalent manganese, and in our tests on ten ionic halides without moments, to which it gave 4 to 6 eV, HSE06 was 1.1 to 2.6 eV narrower than the measured band gap."}, "notes": ["HSE06's band edges were sought on its k-mesh, at points where the ground state's bands lie at or near their edges, and where its own levels pointed to a narrower gap. So a place that symmetry doesn't fix is usually taken from those bands, and is only rough.", "Excitations within a partly filled d shell can absorb light far below this gap.", "Coordinates of k are in the reciprocal axes of the conventional cell.", "The remaining notes are on the crystal's structure and ground state.", "r²SCAN+U+rVV10 can choose the wrong magnetic order, or give one to a crystal that really has none."], "structure": {"cell": {"a": 6.638, "b": 8.74, "c": 10.384, "beta": 123.69}, "sites": [["Mn", "4e", 0.2168, 0.2402, 0.1415], ["H", "4e", 0.2202, 0.5224, 0.4784], ["H", "4e", 0.3083, 0.6852, 0.7685], ["H", "4e", 0.3199, 0.6751, 0.1006], ["H", "4e", 0.4739, 0.5419, 0.8532], ["H", "4e", 0.4836, 0.0049, 0.131], ["H", "4e", 0.471, 0.6757, 0.0242], ["S", "4e", 0.0003, 0.5701, 0.1736], ["O", "4e", 0.0437, 0.6399, 0.3228], ["O", "4e", 0.0575, 0.7044, 0.1], ["O", "4e", 0.2134, 0.0398, 0.7321], ["O", "4e", 0.3125, 0.0343, 0.0763], ["O", "4e", 0.4669, 0.6542, 0.8585], ["O", "4e", 0.4832, 0.6601, 0.1226]], "relaxed_in": "r²SCAN+U+rVV10 (U = 1.7 eV on Mn)", "starting_structure": "a calculated one from the Materials Project"}, "values": {"band_gap_eV": 6.22, "gap_type": "direct", "valence_top_at": "near k = (0.02, 0, −0.13)", "conduction_bottom_at": "near k = (0.02, 0, −0.13)", "least_direct_gap_eV": 6.22, "sizes_of_the_largest_moments_within_atomic_spheres_μB": {"Mn": 4.27}}, "ground_state": {"method": "r²SCAN+U+rVV10", "program": "dft", "energy_above_hull_meV_per_atom": 28, "band_gap_eV": 5.08, "magnetic_order": "antiferromagnetic"}, "notes_on_the_results": {"notes": ["The valence bands are as high at the zone-boundary point k = (0.5, 0.5, 0), to within 0.01 eV."]}, "run_times": {"this_property": ["HSE06 single point with band energies (56 atoms, 12 k-points, bands at 8 k-points, spin-polarised): 3.1 min on 16 vCPUs (AMD EPYC)."]}}